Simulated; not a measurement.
{"formula": "Zr3Bi", "space_group": "I-4", "property": "plasma frequency and Fermi velocity", "method": {"name": "r²SCAN", "program": "The DFT code and BoltzTraP2 26.3.1", "known_error": "In our tests on 28 metals, its plasma frequencies missed the measured ones by 13% in the median and were mostly too high, most of all in the magnets Fe and FeSn, at 1.7 and 2.6 times the measured."}, "notes": ["BoltzTraP2 interpolated the bands from 201 irreducible k-points. The sums over the Fermi surface are at 300 K, without spin–orbit coupling. The plasma frequency is Drude's, unscreened. All electrons are taken to have one mean free path λ, which isn't calculated. Correlations that make electrons heavier are left out."], "structure": {"cell": {"a": 11.516, "c": 5.828}, "sites": [["Zr", "8g", 0.0243, 0.1452, 0.2224], ["Zr", "8g", 0.0801, 0.6049, 0.0487], ["Zr", "8g", 0.1849, 0.7142, 0.4823], ["Bi", "8g", 0.034, 0.2111, 0.7209]], "relaxed_in": "r²SCAN", "starting_structure": "a calculated one from the Materials Project"}, "values": {"plasma_frequency_eV": 1.24, "rms_fermi_velocity_1e5_m_per_s": 1.56, "resistivity_times_mean_free_path_1e-16_ohm_m2": 52.7, "lowest_plasma_frequency_eV": 1.1, "highest_plasma_frequency_eV": 1.48, "resistivity_times_mean_free_path_along_best_axis_1e-16_ohm_m2": 38.6, "resistivity_times_mean_free_path_along_worst_axis_1e-16_ohm_m2": 64.5}, "ground_state": {"method": "r²SCAN", "program": "dft", "energy_above_hull_meV_per_atom": 0, "magnetic_order": "none"}, "notes_on_the_results": {"notes": ["The plasma frequency is 1.10 eV in the ab plane and 1.48 along c, with a root mean square of 1.24. On their own k-mesh, these sums have 0.59 states per eV and atom at the Fermi level.", "The resistivity times λ is 64.5 × 10⁻¹⁶ Ω m² in the ab plane and 38.6 along c, with a harmonic mean of 52.7."]}, "run_times": {"this_property": ["r²SCAN single point with band energies, 5 runs (16 atoms, 160 k-points): from 16 s (bands at 31 k-points) to 99 s (bands at 320 k-points) on 16 vCPUs (AMD EPYC), summing to 4.5 min.", "BoltzTraP2, band interpolation and Boltzmann transport, 3 runs (16 atoms, 9 bands): from 3 s (201 irreducible k-points) to 4 s (96 irreducible k-points) on 4 vCPUs (AMD EPYC), summing to 11 s.", "Together these used 72 vCPU-minutes."]}}